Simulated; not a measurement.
{"formula": "KLi3Mn4F12", "space_group": "Im-3", "property": "altermagnetism and spin splitting", "method": {"name": "r²SCAN+U (U = 1.7 eV on Mn)", "program": "dft", "known_error": "Its classing of a given order agreed with a second analysis for all 137 antiferromagnets in our tests, so it is as sure as the calculated order and structure."}, "notes": ["In the calculated order, spins are opposed in all of the Mn–Mn pairs at 3.92 Å and in none at 5.54 Å. The real crystal's pattern can be another.", "The remaining notes are on the crystal's structure and ground state.", "In our tests on five chlorides and bromides, the gap in r²SCAN with a U was up to 1.5 eV too narrow. We have tested no fluoride, whose gap may be several eV too narrow.", "r²SCAN+U can choose the wrong magnetic order, or give one to a crystal that really has none."], "values": {"is_altermagnet": false, "largest_spin_moment_within_a_sphere_μB": 4.26, "best_other_order_less_best_altermagnet_meV_per_magnetic_atom": -6.7}, "structure": {"cell": {"a": 7.838}, "sites": [["K", "2a", 0, 0, 0], ["Li", "6b", 0, 0.5, 0.5], ["Mn", "8c", 0.25, 0.25, 0.25], ["F", "24g", 0, 0.1715, 0.3165]], "relaxed_in": "r²SCAN+U (U = 1.7 eV on Mn)", "starting_structure": "a calculated one from the Alexandria database"}, "ground_state": {"method": "r²SCAN+U", "program": "dft", "energy_above_hull_meV_per_atom": 39, "magnetic_order": "antiferromagnetic"}, "notes_on_the_results": {"notes": ["It isn't an altermagnet, since a translation takes one spin's atoms to the other's, which makes the two spins' bands the same at every k-point. Of the orders that were searched, the best altermagnet lies 6.7 meV per Mn higher. That compares the best order of each sort on the structure and k-points of the search's rougher runs, and so leaves out what each gains by relaxing."]}}